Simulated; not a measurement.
{"formula": "Sc3C2", "space_group": "R-3m", "property": "relaxed structure and formation energy", "method": {"name": "r²SCAN+rVV10", "program": "dft", "known_error": "On layered crystals in our tests, it missed measured formation enthalpies by 0.08 eV per atom and volumes by 1.9% on average. Its competing phases and elements may have used any of our builds. Put on one zero, their energies agreed within 0.13 meV per atom in nine of ten, but about one magnetic run in fifty ended in another state."}, "notes": ["A learned potential took the relaxation's first steps, and DFT finished it. No distortion of lower symmetry was looked for, except any that an order of spins or orbitals brings, so the crystal may be unstable against one.", "The hull is built from a list of measured and predicted phases of these elements, in the same method. Most of those were relaxed by a learned potential and then loosely by DFT, which in a few left the potential's cell as it was.", "In our tests the cohesive energies of 22 transition metals missed by 0.4 eV per atom on average, and a compound carries its elements' errors in proportion.", "The states at the Fermi level are averaged over about 0.1 eV.", "A label such as Sc1 counts that element's sites, in the structure's order."], "caution": "Some of these results are doubtful; see the notes after them.", "structure": {"cell": {"a": 3.355, "c": 25.657}, "sites": [["Sc", "3a", 0, 0, 0], ["Sc", "6c", 0, 0, 0.2368], ["C", "6c", 0, 0, 0.3899]], "relaxed_in": "r²SCAN+rVV10", "before_relaxation": {"source": "a calculated one, made by putting other elements into a structure from the Materials Project or the Crystallography Open Database and relaxing it with the learned potential PET-OMat", "space_group": "R-3m", "cell": {"a": 3.361, "c": 25.476}, "sites": [["Sc", "3a", 0, 0, 0], ["Sc", "6c", 0, 0, 0.2352], ["C", "6c", 0, 0, 0.3902]]}}, "values": {"formation_energy_eV_per_atom": -0.593, "energy_above_hull_meV_per_atom": 52, "cohesive_energy_eV_per_atom": 6.21, "band_gap_eV": 0.0, "states_at_fermi_level_per_eV_per_atom": 0.26, "unenhanced_sommerfeld_coefficient_mJ_per_K2_per_mol_of_atoms": 0.62, "density_g_per_cm3": 3.17, "volume_Å3_per_atom": 16.67, "magnetic_order": "none", "dimensions_of_bonding": 2, "is_polar": false, "nearest_neighbours_Å": {"Sc–C": 2.19}, "neighbours": {"Sc1": "6 C at 2.42 Å and 12 Sc (6 at 3.15 and 6 at 3.35 Å) [ScC₆ octahedron]", "Sc2": "3 C at 2.19 Å and 9 Sc (3 at 3.15 and 6 at 3.35 Å)", "C": "6 Sc (3 at 2.19 and 3 at 2.42 Å)"}, "lowest_mixture_of_other_formulas": [{"formula": "Sc4C3", "space_group": "I-43d", "share_of_atoms": 0.7, "formation_energy_eV_per_atom": -0.669, "structure_is_from": "the Materials Project"}, {"formula": "Sc2C", "space_group": "R-3m", "share_of_atoms": 0.3, "formation_energy_eV_per_atom": -0.588, "structure_is_by_analogy": true}], "energy_above_that_mixture_meV_per_atom": 52}, "notes_on_the_results": {"notes": ["In a separate calculation of its elastic constants at 0 K, a strain lowered the structure's energy, so it came out mechanically unstable. These values are for it undistorted.", "Through its 6 C, Sc1 shares edges with 12 Sc, and corners with 6 Sc (Sc–C–Sc 171°). Through its 3 C, Sc2 shares edges with 3 Sc, and corners with 9 Sc (Sc–C–Sc 100 to 171°).", "The strongest bonds, judged by their lengths, form layers, and the shortest contact between those is Sc–Sc at 4.09 Å.", "The formation energy is relative to hcp Sc (ferromagnetic in r²SCAN+rVV10, unlike the real metal; the moments lower that metal by about 40 meV per Sc atom) and graphite.", "Another structure of this formula, one from Alexandria in space group P-3m1, lies 17 meV per atom below the crystal. That structure has a formation energy of −0.610 eV per atom and 15.9 Å³ per atom, and is listed with 5 atoms in its primitive cell. On its own mesh of k-points, that structure's gap is zero in r²SCAN+rVV10.", "No lower state came from starting with parallel spins."]}, "run_times": {"relaxation_and_ground_state": ["The learned potential PET-MAD, first guess at the structure, which DFT may not use (5 atoms): 10 s on 4 vCPUs (AMD EPYC).", "r²SCAN+rVV10 single point, 4 runs (5 atoms): from 4 s (121 k-points, spin-polarised) to 10 s (432 k-points, spin-polarised, light settings) on 4 vCPUs (Intel Xeon), summing to 27 s.", "r²SCAN+rVV10 relaxation, 2 runs (5 atoms): 16 s (578 k-points, 8 steps) and 21 s (1,323 k-points, 5 steps) on 4 vCPUs (Intel Xeon).", "r²SCAN+rVV10 single point with band energies (5 atoms, 675 k-points, bands at 276 k-points): 11 s on 4 vCPUs (Intel Xeon 6975P-C).", "Together these used 5.7 vCPU-minutes."]}}